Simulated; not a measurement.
{"formula": "Y2NiRhB2N2", "space_group": "P-4m2", "property": "relaxed structure and formation energy", "method": {"name": "r²SCAN", "program": "dft", "known_error": "On compounds other than oxides and halides in our tests, it missed measured formation enthalpies by 0.06 eV per atom and volumes by 1.6% on average. Its competing phases and elements may have used one too. Put on one zero, their energies agreed within 0.13 meV per atom in nine of ten, but about one magnetic run in fifty ended in another state."}, "notes": ["A learned potential took the relaxation's first steps, and DFT finished it. No distortion of lower symmetry was looked for, except any that an order of spins or orbitals brings, so the crystal may be unstable against one.", "The hull is built from a list of measured and predicted phases of these elements, in the same method. Most of those were relaxed by a learned potential and then loosely by DFT, which in a few left the potential's cell as it was.", "In our tests the cohesive energies of 22 transition metals missed by 0.4 eV per atom on average, and a compound carries its elements' errors in proportion.", "The states at the Fermi level are averaged over about 0.1 eV.", "Our list of phases has no other structure of this formula, so none was compared."], "values": {"formation_energy_eV_per_atom": -1.275, "energy_above_hull_meV_per_atom": 0, "cohesive_energy_eV_per_atom": 6.31, "band_gap_eV": 0.0, "states_at_fermi_level_per_eV_per_atom": 0.32, "unenhanced_sommerfeld_coefficient_mJ_per_K2_per_mol_of_atoms": 0.76, "density_g_per_cm3": 6.77, "volume_Å3_per_atom": 11.93, "magnetic_order": "none", "dimensions_of_bonding": 3, "is_polar": false, "nearest_neighbours_Å": {"B–N": 1.48, "Ni–B": 2.15, "Rh–B": 2.15, "Y–N": 2.33}, "neighbours": {"Y": "5 N (1 at 2.33 and 4 at 2.52 Å), 4 B at 2.85 Å, 2 Ni at 3.09 Å, 2 Rh at 3.09 Å and 8 Y (4 at 3.53 and 4 at 3.56 Å)", "Ni": "4 B at 2.15 Å, 4 Rh at 2.52 Å and 4 Y at 3.09 Å [NiB₄ tetrahedron]", "Rh": "4 B at 2.15 Å, 4 Ni at 2.52 Å and 4 Y at 3.09 Å [RhB₄ tetrahedron]", "B": "1 N at 1.48 Å, 2 Ni at 2.15 Å and 2 Rh at 2.15 Å", "N": "1 B at 1.48 Å and 5 Y (1 at 2.33 and 4 at 2.52 Å)"}, "shortest_distances_of_other_pairs_Å": {"Ni–Ni": 3.56, "Rh–Rh": 3.56}, "lowest_mixture_of_other_formulas": [{"formula": "YNiBN", "space_group": "P4/nmm", "share_of_atoms": 0.5, "formation_energy_eV_per_atom": -1.213, "structure_is_by_analogy": true}, {"formula": "YRhBN", "space_group": "P4/nmm", "share_of_atoms": 0.5, "formation_energy_eV_per_atom": -1.295, "structure_is_from": "our own calculations"}], "energy_above_that_mixture_meV_per_atom": -21}, "structure": {"cell": {"a": 3.561, "c": 7.528}, "sites": [["Y", "2g", 0, 0.5, 0.3361], ["Ni", "1a", 0, 0, 0], ["Rh", "1b", 0.5, 0.5, 0], ["B", "2g", 0, 0.5, 0.8411], ["N", "2g", 0, 0.5, 0.645]], "relaxed_in": "r²SCAN", "before_relaxation": {"source": "a calculated one from the Open Quantum Materials Database", "space_group": "P-4m2", "cell": {"a": 3.582, "c": 7.547}, "sites": [["Y", "2g", 0, 0.5, 0.3367], ["Ni", "1a", 0, 0, 0], ["Rh", "1b", 0.5, 0.5, 0], ["B", "2g", 0, 0.5, 0.8407], ["N", "2g", 0, 0.5, 0.6452]]}}, "notes_on_the_results": {"notes": ["Through its 5 N, Y shares edges with 8 Y, and corners with 4 Y (Y–N–Y 174°). That count leaves out Ni, Rh and B.", "The formation energy is relative to hcp Y (ferromagnetic in r²SCAN, unlike the real metal; the moments lower that metal by about 40 meV per Y atom), ferromagnetic fcc Ni, fcc Rh, α-rhombohedral B and N₂ molecules.", "No lower state came from starting with parallel or opposed spins."]}, "run_times": {"relaxation_and_ground_state": ["The learned potential PET-OMat, first guess at the structure, which DFT may not use (8 atoms): 10 s on 4 vCPUs (AMD EPYC).", "r²SCAN single point, 11 runs: from 9 s (8 atoms, 392 k-points, light settings) to 39 s (16 atoms, 196 k-points, spin-polarised, light settings) on 4 vCPUs (AMD EPYC), summing to 3.5 min.", "r²SCAN single point (16 atoms, 192 k-points, spin-polarised, light settings): 12 s on 16 vCPUs (AMD EPYC).", "r²SCAN relaxation (8 atoms, 384 k-points, 6 steps): 24 s on 4 vCPUs (AMD EPYC).", "r²SCAN relaxation (8 atoms, 968 k-points, 5 steps): 11 s on 16 vCPUs (AMD EPYC).", "r²SCAN single point with band energies (8 atoms, 486 k-points, bands at 214 k-points): 22 s on 4 vCPUs (AMD EPYC).", "Together these used 24 vCPU-minutes."]}}